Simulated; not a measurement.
{"formula": "CeIrGeH", "space_group": "P-6m2", "property": "Bader charges", "method": {"name": "r²SCAN, with Bader's analysis of the density", "program": "our DFT code", "known_error": "In our tests on over 100 crystals, our DFT code's and VASP's mean charges of an element differed by 0.01 e in the median, and by about 0.3 e at most, in perchlorates, where our DFT code's match a calculation with all the electrons."}, "notes": ["A Bader charge is not an oxidation state: in a salt it's usually smaller, and in an alloy it also counts how the atoms share the space.", "Our own script averages the atoms' charges, and gives any maximum of the density on a bond between two like atoms of a non-metal or metalloid to those atoms.", "Electrons between the atoms, as in an electride, count as an atom's unless the density has a maximum there.", "The values leave out spin–orbit coupling.", "The remaining notes are on the crystal's structure and ground state.", "r²SCAN leaves the 4f electron of trivalent Ce at the Fermi level, which can make an insulator a metal. A partly filled 4f shell has several states in r²SCAN, and a calculation can end in one that is up to 0.1 eV per atom above the lowest."], "structure": {"cell": {"a": 4.421, "c": 3.695}, "sites": [["Ce", "1a", 0, 0, 0], ["Ir", "1d", "1/3", "2/3", 0.5], ["Ge", "1f", "2/3", "1/3", 0.5], ["H", "1c", "1/3", "2/3", 0]], "relaxed_in": "r²SCAN", "starting_structure": "a calculated one from the Alexandria database"}, "values": {"mean_charges_e": {"Ce": 1.61, "Ir": -1.06, "Ge": -0.31, "H": -0.24}, "mean_basin_volumes_Å3": {"Ce": 18.5, "Ir": 21.2, "Ge": 18.7, "H": 4.1}}, "ground_state": {"method": "r²SCAN", "program": "our DFT code", "energy_above_hull_meV_per_atom": 16, "magnetic_order": "none"}, "run_times": {"this_property": ["Our DFT code, r²SCAN single point with Bader charges (4 atoms, 4,050 k-points): 82 s on 4 vCPUs (Intel Xeon)."]}}